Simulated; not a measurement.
{"formula": "MnPtCr2O8", "space_group": "Cmmm", "property": "optical response and colour of a metal", "method": {"name": "r²SCAN+U (U = 1.7 eV on Mn and 1 eV on Cr)", "program": "dft", "known_error": "In our tests on 21 metals, its reflectance near 633 nm missed the measured one by 4 percentage points in the median, but by 19 to 28 in copper, TiN and AuAl₂, and in an earlier test by 38 in VN."}, "notes": ["The spectrum is that of independent particles, without local fields or spin–orbit coupling. The free electrons' damping isn't calculated, but taken as 0.1 eV. The transitions between bands are smeared by 0.1 eV, and their lifetimes, which would smooth peaks and dips, are left out.", "A reflectance is a flat surface's at normal incidence, and the colour is that of its mirror reflection in daylight. They and ε are means over polarisations. The film is free-standing and has that mean ε, and the sunlight is AM1.5G. The sphere is far smaller than the wavelength, and a value for a range is a mean over photon energy.", "These are the figures of the magnetic order that is given, and can change much with that order. The plasma energy and colour can be far off if the moments are false.", "The remaining notes are on the crystal's structure and ground state.", "r²SCAN+U can choose the wrong magnetic order, or give one to a crystal that really has none."], "caution": "Some of these results are doubtful; see the notes after them.", "values": {"unscreened_plasma_energy_of_free_electrons_eV": null, "polarisation_of_plasmon_and_onset": "none, as they are those of the mean ε", "lowest_plasmon_eV": null, "interband_onset_eV": null, "reflectance_percent": {"450 nm": 26, "550 nm": 23, "633 nm": 20, "650 nm": 20}, "permittivity_at_633_nm": {"ε1": 6.4, "ε2": 2.1}, "interband_ε2": {"0.5 eV": 22, "0.75 eV": 11, "1 eV": 8.3, "1.25 eV": 3.2, "1.5 eV": 2.5, "2 eV": 2.1, "3 eV": 4.4, "5 eV": 7.8}, "colour_CIELAB": {"L*": 55, "a*": -1, "b*": -6, "C*": 6}, "sunlight_absorbed_by_an_opaque_piece_percent": 73, "daylight_through_a_10_nm_film_percent": 71, "width_of_hyperbolic_range_eV": 0.0, "absorption_of_a_small_sphere_in_water_um2_per_um3": {"400 to 700 nm": 6.2, "700 to 1350 nm": 9.1}, "mean_interband_ε2_from_800_to_2500_nm": 8.5}, "structure": {"cell": {"a": 6.266, "b": 6.323, "c": 5.938}, "sites": [["Mn", "2a", 0, 0, 0], ["Pt", "2d", 0, 0, 0.5], ["Cr", "4l", 0, 0.5, 0.2449], ["O", "4g", 0.3032, 0, 0], ["O", "4h", 0.3102, 0, 0.5], ["O", "8n", 0, 0.1959, 0.2389]], "relaxed_in": "r²SCAN+U (U = 1.7 eV on Mn and 1 eV on Cr)", "starting_structure": "a calculated one from the Alexandria database"}, "ground_state": {"method": "r²SCAN+U", "program": "dft", "energy_above_hull_meV_per_atom": 11, "magnetic_order": "ferrimagnetic"}, "notes_on_the_results": {"notes": ["In this method it is a semimetal, whose few free carriers depend on how the Fermi level is smeared. Their plasma energy comes out about 1.5 eV (1.9 along a, 1.2 along b and 1.3 along c), which is too rough to count as a value, and the plasmon gets none either.", "Up to 8 eV, the mean ε₂ of the transitions between bands has a local peak of 8.5 at 5.9 eV. It is already over 1 at 0.3 eV, the lowest energy that is looked at, so no onset is given.", "At 633 nm, depending on the polarisation, it reflects 19% along a, 22% along b and 20% along c, a contrast of 3 points.", "Between 0.5 and 5 eV, a small sphere of it in water absorbs with its most prominent peak at 1.17 eV, where its cross-section for each volume is 17 μm² per μm³ and ε is −1.2 + 4.5i for the polarisation that absorbs most. By 5 eV that cross-section has risen further, to 33. The sphere's plasmon needs ε₁ near −3.5 and a small ε₂.", "From 0.77 eV to 1.23 eV, ε₁ is negative for one polarisation and positive for another, and that is the widest of several such stretches. But to count as hyperbolic it has to be larger in size than ε₂ in both, and no such range is 0.05 eV wide. Within that stretch it comes nearest at 1.08 eV, where ε is −2.4 + 8.6i along a, 3.2 + 4.3i along b and −2.8 + 6.8i along c.", "The remaining notes are on the crystal's structure and ground state.", "The crystal comes out as a metal with its U, which suits insulators: a U favours moments, and an order of charges or orbitals that would open a gap can be missed."]}, "run_times": {"this_property": ["r²SCAN+U single point with independent-particle optics (12 atoms, 768 k-points, 384-point k-mesh for the optics, 117 bands, k·p interpolation between the k-points, spin-polarised): 64 s on 16 vCPUs (AMD EPYC)."]}}